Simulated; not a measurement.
{"layers_of": "tmeda", "formula": "C6H16N2", "series": "Only the coverage changes.", "abbreviations": {"tmeda": "tetramethylethylenediamine, C6H16N2"}, "face": "CoSi₂(111)", "about": "Part of a network of reactions for the thermal atomic layer deposition of CoSi2 on itself. The slab was cut from the crystal at rev-vdW-DF2's lattice (a = 5.349 Å), and is 10.7 Å thick, with its lowest 50% of atoms held and Si outermost. In rev-vdW-DF2 it had the lowest surface energy of 18 endings of 9 low-index faces that aren't polar, each in its smallest cell, at chemical potentials midway between those of the film's equilibria with its two neighbouring solids. In rev-vdW-DF2's tests of this slab with Cl, CO and an adatom, a finer k-mesh than the energies' moved an energy of adsorption by up to 0.02 eV (1.6%), a wider cell (where the site was the same) by 0.01 eV (1.2%), and more held layers by 0.09 eV (7.5%), where the percentages are of those energies' mean size.", "method": "Plane-wave PAW DFT in our DFT code. rev-vdW-DF2 made the structures and vibrations, from starts that learned potentials proposed, and r²SCAN+rVV10, optB88-vdW and RPBE are single points on those structures. optB88-vdW is close kin to rev-vdW-DF2, so their agreement shows little. RPBE has no dispersion, so it binds large fragments too weakly, to the slab and to each other. A star marks what is adsorbed. Energies are electronic, with no zero-point energy unless they say so. PET-MAD ran with D3 dispersion. The slab is Co48Si96, with its lowest 72 atoms held, in a cell of 1.49 nm² by 30 Å, with a dipole correction. Its k-mesh is 2×2 shifted for structures and 3×3 shifted for energies, which are extrapolated from a Gaussian smearing of 0.2 eV. Each energy had a search for lower electronic states. rev-vdW-DF2's also tested for a magnet, and the other methods have spin only where it found one. Each layer is the lowest that was found with every copy whole and touching the slab, and with no atom of the slab over about 1.8 Å from its site. It has to repeat with the cell, so an order that doesn't fit is missed. Copies may not come within bonding distance, of about 1.25 single bonds, except by metal, Si or B atoms, or as bare P. Nothing here tests a layer against breaking up, or against a compound of the film. The cell holds only a few copies, and some counts can't pack evenly in it. So where the binding jumps, and by how much, depends on the cell as well as on the ligand. ", "known_errors": ["Against 9 binding energies of H, O and small molecules on Ru, Rh and Ir, derived from measurements, the mean absolute error was 0.33 eV (29% of the mean size) in rev-vdW-DF2, 0.49 (43%) in r²SCAN+rVV10, 0.33 (29%) in optB88-vdW and 0.29 (25%) in RPBE. In rev-vdW-DF2, all of them were too strong. RPBE's error is mostly that of NH₃ and two alkanes, which it binds too weakly or not at all. In rev-vdW-DF2, 7 differences between them of over 0.2 eV (0.61 on average) were 25% off, and 100% had the right sign. So rev-vdW-DF2 missed our pass mark (0.2 eV and 25%, with differences under 50% off and 85% right in sign). Trends between faces are barely tested. No measured case had a halogen, a precursor or a large ligand, or was on Mo or a compound.", "Against the 7 densest layers seen in vacuum on Ru and Rh, the mean absolute error was 0.10 of a layer (17% of the mean size) in rev-vdW-DF2, 0.14 (23%) in r²SCAN+rVV10, 0.10 (17%) in optB88-vdW and 0.08 (14%) in RPBE. Ours end where one more molecule binds by under 30 kT, partly at assumed temperatures, and Cl's and Br's were 56% and 31% too dense in rev-vdW-DF2, though slow sticking may limit the measured ones. Against 2 measured falls of binding with coverage on Ru, the mean absolute error was 0.18 eV (41% of the mean size) in rev-vdW-DF2, 0.15 (34%) in r²SCAN+rVV10, 0.18 (40%) in optB88-vdW and 0.07 (16%) in RPBE. So rev-vdW-DF2 met our pass mark (20% in the layers, and 0.2 eV and 50% in the falls). No measured case was of a large ligand, or on Mo or a compound.", "For 42 random fragments and faces, a search twice as long from another seed differed by 0.010 eV a copy on average over 216 counts (4% of their mean change with coverage), and 0.24 at worst, where no atom of the slab had moved by over 0.8 Å. Where one had, it was 0.037 eV a copy on average over 69 counts (11% of their mean change with coverage), and 0.23 at worst.", "In 54 random cases with no spin in the narrower cells, VASP's r²SCAN+rVV10 gave the changes in a copy's mean energy with coverage within 0.011 eV of this program's on average (2.4% of their mean size), and 0.05 eV at worst."], "search": "At each count the learned potential PET-MAD began 64 to 96 relaxations, of ordered and random arrangements and of changes to the lowest. Another learned potential also ranked the lowest, with short anneals. DFT relaxed up to 4 of each count, and a lower one may exist.", "reaction": "tmeda(g) → tmeda*", "how_to_read": "A further copy's energy is the mean for those added since the row before. Structures have z from the clean slab's highest atom, and leave out H. Distances between copies leave out H.", "clean_face_in_rev-vdW-DF2": {"sides_Å": [[13.1, 0.0], [-6.55, 11.35]], "repeats_of_its_smallest_cell": 12, "work_function_eV": 5.15, "highest_atoms_Å": "Si -2.18 7.56 -1.45; Si 4.37 0.00 -1.45; Si 1.09 1.89 -1.45; Si 1.09 5.67 -1.45; Si 1.09 9.46 -1.45; Si 4.37 3.78 -1.45; Si 4.37 7.56 -1.45; Si 10.92 0.00 -1.45; Si 7.64 1.89 -1.45; Si 7.64 5.67 -1.45; Si -5.46 9.46 -1.45; Si -2.18 3.78 -1.45; Co -1.09 5.67 -0.69; Co -1.09 9.45 -0.69; Co 2.18 0.00 -0.69; Co 2.18 3.78 -0.69; Co 2.18 7.56 -0.69; Co 5.46 1.89 -0.69; Co 5.46 5.67 -0.69; Co 5.46 9.45 -0.69; Co 8.73 0.00 -0.69; Co 8.73 3.78 -0.69; Co -4.37 7.56 -0.69; Co -1.09 1.89 -0.69; Si -3.28 5.67 0.00; Si -3.28 9.45 0.00; Si 0.00 0.00 0.00; Si 0.00 3.78 0.00; Si 0.00 7.56 0.00; Si 3.27 1.89 0.00; Si 3.27 5.67 0.00; Si 3.27 9.45 0.00; Si 6.55 0.00 0.00; Si 6.55 3.78 0.00; Si 6.55 7.56 0.00; Si 9.82 1.89 0.00"}, "layers": [{"copies": 1, "per_nm²": 0.7, "each_further_copy_eV": {"rev-vdW-DF2": -1.73, "r²SCAN+rVV10": -1.99, "optB88-vdW": -1.77, "RPBE": -0.04, "range": "1.95 eV, 141% of their mean size (0.26 eV without RPBE)", "signs": "agree"}, "in_rev-vdW-DF2": {"copies_by_their_bonds": {"N to 1 Si (×2)": 1}, "bonds_to_the_slab_Å": {"N–Si": "2.13 to 2.25"}, "mean_bader_charge_e": 0.01, "work_function_eV": 3.58, "largest_move_of_a_slab_atom_Å": 0.09, "structure_Å": "C -0.20 12.85 2.74; N 0.07 11.45 2.33; C -0.97 10.58 2.92; C 1.44 11.12 2.77; C 1.80 9.64 2.63; N 3.22 9.39 2.21; C 4.19 10.36 2.78; C 3.60 8.03 2.65"}}, {"copies": 2, "per_nm²": 1.3, "each_further_copy_eV": {"rev-vdW-DF2": -1.33, "r²SCAN+rVV10": -1.44, "optB88-vdW": -1.45, "RPBE": 0.44, "range": "1.89 eV, 162% of their mean size (0.12 eV without RPBE)", "signs": "differ, but only by RPBE's"}, "mean_of_all_copies_eV": {"rev-vdW-DF2": -1.53, "r²SCAN+rVV10": -1.71, "optB88-vdW": -1.61, "RPBE": 0.2}, "in_rev-vdW-DF2": {"copies_by_their_bonds": {"N to 1 Si (×2)": 2}, "bonds_to_the_slab_Å": {"N–Si": "2.18 to 2.36"}, "to_the_nearest_other_copy_Å": "4.24", "mean_bader_charge_e": -0.02, "work_function_eV": 2.79, "largest_move_of_a_slab_atom_Å": 0.07, "structure_Å": "C -0.22 12.82 2.80; N 0.07 11.43 2.42; C -0.94 10.54 3.00; C 1.46 11.12 2.81; C 1.83 9.65 2.67; N 3.24 9.41 2.25; C 4.21 10.38 2.80; C 3.64 8.05 2.67; C -3.50 7.15 2.80; N -3.21 5.76 2.42; C -4.22 4.86 3.00; C -1.82 5.45 2.81; C -1.45 3.97 2.67; N -0.04 3.74 2.25; C 0.93 4.71 2.80; C 0.36 2.38 2.67"}}, {"copies": 3, "per_nm²": 2.0, "each_further_copy_eV": {"rev-vdW-DF2": -0.84, "r²SCAN+rVV10": -0.85, "optB88-vdW": -1.1, "RPBE": -0.38, "range": "0.72 eV, 91% of their mean size (0.26 eV without RPBE)", "signs": "agree"}, "mean_of_all_copies_eV": {"rev-vdW-DF2": -1.3, "r²SCAN+rVV10": -1.43, "optB88-vdW": -1.44, "RPBE": 0.01}, "in_rev-vdW-DF2": {"copies_by_their_bonds": {"N to 1 Si": 3}, "bonds_to_the_slab_Å": {"N–Si": "2.16"}, "to_the_nearest_other_copy_Å": "3.95", "mean_bader_charge_e": -0.05, "work_function_eV": 3.06, "largest_move_of_a_slab_atom_Å": 0.1, "structure_Å": "C -1.05 2.18 3.74; N -1.08 3.46 4.44; C -0.96 3.26 5.87; C -2.28 4.23 4.13; C -2.33 4.58 2.64; N -3.25 5.69 2.26; C -2.76 7.00 2.73; C -4.63 5.46 2.74; C 4.20 8.88 5.88; N 4.09 8.68 4.44; C 5.19 9.34 3.74; C 4.03 7.25 4.13; C 3.75 7.03 2.64; N 3.25 5.69 2.26; C 4.14 4.60 2.74; C 1.87 5.45 2.73; C -4.14 11.16 3.74; N -3.01 10.55 4.44; C -3.24 10.55 5.88; C -1.74 11.21 4.13; C -1.42 11.08 2.64; N 0.00 11.32 2.26; C 0.49 12.63 2.74; C 0.89 10.24 2.73"}}, {"copies": 4, "per_nm²": 2.7, "each_further_copy_eV": {"rev-vdW-DF2": -1.16, "r²SCAN+rVV10": -1.23, "optB88-vdW": -1.37, "RPBE": 0.44, "range": "1.81 eV, 172% of their mean size (0.21 eV without RPBE)", "signs": "differ, but only by RPBE's"}, "mean_of_all_copies_eV": {"rev-vdW-DF2": -1.26, "r²SCAN+rVV10": -1.38, "optB88-vdW": -1.42, "RPBE": 0.12}, "in_rev-vdW-DF2": {"copies_by_their_bonds": {"N to 1 Si": 4}, "bonds_to_the_slab_Å": {"N–Si": "2.18"}, "to_the_nearest_other_copy_Å": "3.71 to 3.72", "mean_bader_charge_e": -0.05, "work_function_eV": 2.54, "largest_move_of_a_slab_atom_Å": 0.09, "structure_Å": "C -4.67 5.60 2.75; N -3.27 5.71 2.27; C -2.50 4.54 2.73; C -2.62 7.00 2.65; C -2.06 7.11 4.06; N -3.01 6.98 5.16; C -3.98 8.08 5.17; C -2.32 6.89 6.43; C 1.89 5.61 2.75; N 3.28 5.71 2.27; C 4.05 4.54 2.73; C 3.93 6.99 2.65; C 4.51 7.10 4.06; N 3.56 6.97 5.16; C 2.60 8.07 5.18; C 4.26 6.87 6.43; C -1.39 -0.06 2.75; N 0.01 0.04 2.27; C 0.78 -1.13 2.73; C 0.65 1.32 2.65; C 1.23 1.43 4.06; N 0.28 1.31 5.16; C -0.68 2.40 5.18; C 0.98 1.21 6.43; C 5.16 -0.06 2.75; N 6.56 0.03 2.27; C 7.32 -1.14 2.73; C 7.21 1.32 2.65; C 7.78 1.43 4.06; N 6.83 1.30 5.16; C 5.87 2.40 5.18; C 7.52 1.21 6.43"}}], "denser_layers": "With 5 copies PET-MAD's relaxations left no such layer: a copy rose out of contact with the slab (24 starts); two copies came within bonding distance (8 starts). DFT didn't try that count. So the last row is where the search ended, and a real layer may saturate before or after it.", "unevenness": "In rev-vdW-DF2 these counts lie above patches of a thinner and a denser layer: 3 (0.16 eV a cell). Either the copies gather into islands, or the cell or the search missed a lower arrangement.", "whether_the_methods_agree_on_further_copies": {"margin_eV": 0.05, "on_each_member's_sign": {"agree": 1, "disagree": 2, "too_close_to_tell": 1}, "on_each_pair's_order": {"agree": 2, "disagree": 3, "too_close_to_tell": 1}}, "run_times": ["a search for a fragment's layers with the learned potential PET-MAD (288 atoms): 5,369 s on 16 vCPUs (AMD EPYC).", "anneals by molecular dynamics, and relaxations with a learned potential, and not DFT, 4 runs (168 to 240 atoms): 36 to 93 s each on one shared H100.", "relaxations with a learned potential, and not DFT, 4 runs (168 to 240 atoms): 2 to 3 s each on one shared H100.", "rev-vdW-DF2 relaxation of a slab in our DFT code, 14 runs (144 to 240 atoms): 66 to 499 s each on 16 vCPUs (AMD EPYC).", "rev-vdW-DF2 single point on a slab in our DFT code, with a search for lower electronic states, 4 runs (144 to 192 atoms): 41 to 961 s each on 16 vCPUs (AMD EPYC).", "r²SCAN+rVV10 single point on a slab in our DFT code, with a search for lower electronic states, 3 runs (144 to 192 atoms): 256 to 399 s each on 16 vCPUs (AMD EPYC).", "optB88-vdW single point on a slab in our DFT code, with a search for lower electronic states, 3 runs (144 to 192 atoms): 76 to 148 s each on 16 vCPUs (AMD EPYC).", "RPBE single point on a slab in our DFT code, with a search for lower electronic states, 3 runs (144 to 192 atoms): 65 to 93 s each on 16 vCPUs (AMD EPYC).", "rev-vdW-DF2 single point on a slab in our DFT code, with a search for lower electronic states, 2 runs (216 to 240 atoms): 393 to 480 s each on 32 vCPUs (AMD EPYC).", "r²SCAN+rVV10 single point on a slab in our DFT code, with a search for lower electronic states, 2 runs (216 to 240 atoms): 238 to 312 s each on 32 vCPUs (AMD EPYC).", "optB88-vdW single point on a slab in our DFT code, with a search for lower electronic states, 2 runs (216 to 240 atoms): 86 to 94 s each on 32 vCPUs (AMD EPYC).", "RPBE single point on a slab in our DFT code, with a search for lower electronic states, 2 runs (216 to 240 atoms): 53 to 64 s each on 32 vCPUs (AMD EPYC)."]}